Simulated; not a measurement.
{"formula": "MgAu6Zn8", "space_group": "R-3", "property": "Mössbauer parameters", "of": {"nucleus": "197Au"}, "method": {"name": "r²SCAN", "program": "dft", "known_error": "Those of linear gold(I) were 11 to 38% too small, and those of square-planar gold(III) up to 1.9 mm/s off, most of all where the measured one is near zero."}, "notes": ["Spin–orbit coupling is left out, which can move the gradients at and beside Au. In our tests it moved some heavy elements' by next to nothing, and Bi's in Bi₂Se₃ by over half.", "The line was fitted to shifts from −1.47 to +2.45 mm/s, so one outside that range may be further off."], "values": {"sites": {"Au": {"isomer_shift_mm_per_s": null, "quadrupole_splitting_mm_per_s": -1.1, "Vzz_1e21_V_per_m2": -10.2, "asymmetry": 0.33, "Vzz_axis": "at 21° to its shortest bond (to Zn)"}}}, "structure": {"cell": {"a": 7.54, "c": 15.941}, "sites": [["Mg", "3a", 0, 0, 0], ["Au", "18f", 0.002, 0.341, 0.0555], ["Zn", "6c", 0, 0, 0.3314], ["Zn", "18f", 0.0007, 0.3255, 0.8816]], "relaxed_in": "r²SCAN", "starting_structure": "a calculated one from the Alexandria database"}, "ground_state": {"method": "r²SCAN", "program": "dft", "energy_above_hull_meV_per_atom": 13, "magnetic_order": "none"}, "notes_on_the_results": {"notes": ["The parameters are for atoms at rest. Velocities are for the γ ray of 77.3 keV. The splitting has the sign of eQVzz, for the ground level's tabulated quadrupole moment Q of +547 mb (Stone, IAEA, INDC(NDS)-0833, 2021).", "At Au the isomer shift comes out as +3.74 mm/s.", "By Löwdin's projections in the DFT code, Au's d orbitals hold 9.79 electrons, and dxy + dx²−y² − (dxz + dyz)/2 − dz² is +0.01, with z along the axis of Vzz. These counts move charge from anions to cations, so they compare only between sites with like neighbours, and to about 0.03 electron. A positive imbalance makes Vzz more positive, but uneven p orbitals, which aren't counted, often outweigh it.", "The isomer shift is against a source in Pt, from the density at the nucleus by a straight line that is fitted to the measured shifts of 12 sites. It misses those by nearly a fifth of their range, so the shift isn't given as a value."]}, "run_times": {"this_property": ["r²SCAN single point with electric field gradients (15 atoms, 784 k-points): 66 s on 4 vCPUs (Intel Xeon).", "r²SCAN single point with electric field gradients on a coarser k-mesh as a check (15 atoms, 7×7×7 k-mesh): 41 s on 4 vCPUs (Intel Xeon).", "r²SCAN single point (15 atoms, 7×7×7 k-mesh): 19 s on 16 vCPUs (Intel Xeon).", "Together these used 12 vCPU-minutes."]}}